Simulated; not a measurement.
{"formula": "K4LiCu3F12", "space_group": "Im-3m", "property": "magnetic ground state among collinear orders", "method": {"name": "r²SCAN", "program": "dft", "known_error": "On insulators without a U in our tests, it told rightly whether a magnet has a net moment or is an antiferromagnet in 124 of 135, missed measured ordered moments by 0.4 μB on average, and gave an order to 9 of 22 that really have none. Its competing phases and elements may have used any of our builds. Put on one zero, their energies agreed within 0.13 meV per atom in nine of ten, but about one magnetic run in fifty ended in another state."}, "notes": ["The moments are spins alone, and a site's is that within a sphere whose radius is about 0.4 of its atom's shortest bond.", "A label such as F1 counts that element's sites, in the structure's order."], "caution": "Some of these results are doubtful; see the notes after them.", "values": {"magnetic_order": "antiferromagnetic", "kind_of_order_is_decided_in_this_method": false, "net_moment_μB_per_formula_unit": 0.0, "site_moments_μB": {"Cu": [1.03, -1.03, 0.86, -0.86], "F1": [0.1, -0.1, 0.0], "F2": [0.08, -0.08]}, "list_of_orders": [{"order": "parallel spins", "energy_meV_per_magnetic_atom": 0}, {"order": "the ground state's order (spins opposed in 1/3 of the Cu–Cu pairs at 3.99 Å and 2/3 at 5.64 Å)", "energy_meV_per_magnetic_atom": 0.4}, {"order": "spins opposed in 1/3 of the Cu–Cu pairs at 3.99 Å and half at 5.64 Å", "energy_meV_per_magnetic_atom": 8.2}, {"order": "spins opposed in 2/3 of the Cu–Cu pairs at 3.99 Å and 2/3 at 5.64 Å", "energy_meV_per_magnetic_atom": 36}, {"order": "spins opposed in all of the Cu–Cu pairs at 3.99 Å and none at 5.64 Å", "energy_meV_per_magnetic_atom": 81}]}, "structure": {"cell": {"a": 7.984}, "sites": [["K", "8c", 0.25, 0.25, 0.25], ["Li", "2a", 0, 0, 0], ["Cu", "6b", 0, 0.5, 0.5], ["F", "12d", 0.25, 0, 0.5], ["F", "12e", 0.2629, 0, 0]], "relaxed_in": "r²SCAN", "starting_structure": "a calculated one from the Alexandria database"}, "ground_state": {"method": "r²SCAN", "program": "dft", "energy_above_hull_meV_per_atom": 0}, "notes_on_the_results": {"notes": ["By their coarse meshes of k-points, the list's energies can be several meV off.", "The magnetic order is undecided, since the states that were compared may fill their orbitals differently. The values are for the one that ends lowest. Spins are opposed in 1/3 of the Cu–Cu pairs at 3.99 Å and in 2/3 at 5.65 Å. The spins form alternating (100) layers, 4.0 Å apart. The pairs that F bridges at over 140° are Cu–F–Cu at 3.99 Å (180°), 1/3 opposed.", "This is the lowest state found from six collinear starts. The list's distances and energies, per Cu, are from rougher runs with fewer k-points, on the structure relaxed from parallel spins. With the two compared states relaxed and with the full k-points, this state lies 21 meV per Cu below parallel spins. The list leaves out the state without moments, which lies at +403.", "This order drops a symmetry axis through the Cu ions, whose partly filled d level can then take a filling of its orbitals that parallel spins may have missed. So its difference from parallel spins may not be a coupling of the spins, and the order is in doubt.", "In its magnetic order, a distortion strains the crystal by up to 1.8% and shifts atoms by up to 0.06 Å, which is averaged out in the structure that is given. Before that averaging, 2/3 of Cu has 6 F (2 at 1.89, 2 at 1.96 and 2 at 2.08 Å) and 1/3 has 6 F (2 at 1.91 and 4 at 1.95 Å).", "Without a U, the gap in r²SCAN of a compound with moments on an open d shell can be several times too narrow."]}}